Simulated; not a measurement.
{"formula": "Y5Ni6", "space_group": "Cmmm", "property": "optical response and colour of a metal", "method": {"name": "r²SCAN", "program": "dft", "known_error": "In our tests on 21 metals, its reflectance near 633 nm missed the measured one by 4 percentage points in the median, but by 19 to 28 in copper, TiN and AuAl₂, and in an earlier test by 38 in VN."}, "notes": ["The spectrum is that of independent particles, without local fields or spin–orbit coupling. The free electrons' damping isn't calculated, but taken as 0.1 eV. The transitions between bands are smeared by 0.1 eV, and their lifetimes, which would smooth peaks and dips, are left out.", "A reflectance is a flat surface's at normal incidence, and the colour is that of its mirror reflection in daylight. They and ε are means over polarisations. The film is free-standing and has that mean ε, and the sunlight is AM1.5G. The sphere is far smaller than the wavelength, and a value for a range is a mean over photon energy.", "The lowest plasmon is taken as the first energy at which ε₁ rises through zero with an ε₂ under 2, or under 5 if that zero is sharp. The strongest peak of energy loss can lie far higher. Over 8 eV ε₁ often grazes zero, so the plasmon can be many eV wide, and another zero could have counted. Its energy hasn't been tested against measurement."], "values": {"unscreened_plasma_energy_of_free_electrons_eV": 3.31, "least_unscreened_plasma_energy_over_polarisations_eV": 2.09, "polarisation_of_plasmon_and_onset": "along c", "lowest_plasmon_eV": 9.01, "interband_onset_eV": null, "reflectance_percent": {"450 nm": 56, "550 nm": 59, "633 nm": 61, "650 nm": 61}, "permittivity_at_633_nm": {"ε1": -5.9, "ε2": 24}, "interband_ε2": {"0.5 eV": 55, "0.75 eV": 37, "1 eV": 34, "1.25 eV": 31, "1.5 eV": 28, "2 eV": 22, "3 eV": 12, "5 eV": 5.0}, "plasmonic_quality_−ε1/ε2_at_633_nm": 0.25, "colour_CIELAB": {"L*": 81, "a*": 0, "b*": 3, "C*": 3}, "sunlight_absorbed_by_an_opaque_piece_percent": 39, "daylight_through_a_10_nm_film_percent": 22, "width_of_hyperbolic_range_eV": 0.0, "absorption_of_a_small_sphere_in_water_um2_per_um3": {"400 to 700 nm": 16, "700 to 1350 nm": 4.8}, "mean_interband_ε2_from_800_to_2500_nm": 35}, "structure": {"cell": {"a": 3.972, "b": 27.673, "c": 3.859}, "sites": [["Y", "2a", 0, 0, 0], ["Y", "4i", 0, 0.3863, 0], ["Y", "4j", 0, 0.1968, 0.5], ["Ni", "4i", 0, 0.2756, 0], ["Ni", "4j", 0, 0.0871, 0.5], ["Ni", "4j", 0, 0.4589, 0.5]], "relaxed_in": "r²SCAN", "starting_structure": "a calculated one from the Alexandria database"}, "ground_state": {"method": "r²SCAN", "program": "dft", "energy_above_hull_meV_per_atom": 7, "magnetic_order": "none"}, "notes_on_the_results": {"notes": ["The free electrons' plasma energy is 3.31 eV (3.7 along a, 2.1 along b and 3.9 along c). The plasmon is given for light polarised along c, where the crystal conducts best. That polarisation's ε₁ first rises through zero at 1.11 eV, but with an ε₂ of 23 that is too damped to count as a plasmon. The lowest zero that is sharp, or has little loss, is the plasmon at 9.01 eV.", "For light polarised along c, the ε₂ of the transitions between bands is already over 1 at 0.3 eV, the lowest energy that is looked at, so no onset is given. A clear window, in which it stays under 1 just above the plasmon, is looked for only where the plasmon lies under 5 eV.", "At 633 nm, depending on the polarisation, it reflects 66% along a, 59% along b and 58% along c, a contrast of 8 points.", "The absorption of a small sphere of it in water has no strong, clear peak between 0.5 and 5 eV, but rises to 95 μm² per μm³ by 5 eV. The sphere's plasmon needs ε₁ near −3.5 and a small ε₂.", "From 1.14 eV to 1.82 eV, ε₁ is negative for one polarisation and positive for another, and that is the widest of several such stretches. But to count as hyperbolic it has to be larger in size than ε₂ in both, and no such range is 0.05 eV wide. Within that stretch it comes nearest at 1.52 eV, where ε is −5.0 + 31i along a, −0.74 + 30i along b and 4.6 + 23i along c."]}, "run_times": {"this_property": ["r²SCAN single point with independent-particle optics (11 atoms, 288 k-points, 144-point k-mesh for the optics, 201 bands, k·p interpolation between the k-points): 3.1 min on 4 vCPUs (AMD EPYC)."]}}